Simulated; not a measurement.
{"formula": "BeO", "space_group": "P6_3mc", "property": "the gap and the moments in a hybrid functional", "method": {"name": "a hybrid functional, starting from the crystal as relaxed in r²SCAN", "program": "dft", "settings": {"hybrid": "B3LYP"}, "run_in": "B3LYP", "as_run": ["The DFT code calculated the crystal as relaxed in r²SCAN, with no atom moved, in B3LYP, which has 20% exact exchange at every range, with parameters fitted to molecules."], "in_general": "Bands and any moments are made self-consistent in the hybrid from the ground state's magnetic order, with atoms held and without spin–orbit coupling. The less a crystal screens, the more exact exchange it needs. In our tests against 125 nonmagnetic solids' measured gaps, HSE06 was mostly nearer where PBE0 gave under 5 eV, which averaged 0.5 too wide. PBE0 was nearer above. Beyond 6.5 eV both fell short. The DFT code gives the levels and the moments, and our own scripts find the band edges among them."}, "notes": ["The DFT code calculated the crystal as relaxed in r²SCAN, with no atom moved, in B3LYP, which has 20% exact exchange at every range, with parameters fitted to molecules."], "structure": {"cell": {"a": 2.69, "c": 4.37}, "sites": [["Be", "2b", "1/3", "2/3", 0], ["O", "2b", "1/3", "2/3", 0.3777]], "relaxed_in": "r²SCAN", "starting_structure": "a measured one from the Crystallography Open Database"}, "values": {"band_gap_by_B3LYP_in_eV": 10.17}, "notes_on_the_results": {"notes": ["Band gap (B3LYP): 10.17 eV, direct, at Γ. r²SCAN's own gap is 8.55 eV, and direct."]}, "run_times": {"this_calculation": ["B3LYP single point (4 atoms, 245 k-points): 2 s on 16 vCPUs (Intel Xeon)."]}}